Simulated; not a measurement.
{"formula": "CeRuSi", "space_group": "P4/nmm", "property": "phonon-limited electrical resistivity", "method": {"name": "An attempt at harmonic phonons and their coupling to each spin's electrons by linear response in PBEsol, without spin–orbit coupling, and then at the Boltzmann equation with the spins held as they came out, whose result our own script scales to the converged plasma energies", "program": "dft"}, "notes": ["Magnons and disorder of the spins are left out. They add to the resistivity and mix the two spins' currents, the more so the nearer the ordering temperature is, which isn't calculated here. PBEsol treats the f electrons of Ce as ordinary band electrons, which is wrong where they are nearly localised. Spin–orbit coupling, which mixes the spins, is left out too, and may matter with Ce.", "These numbers are for spins that are held in order, which can itself make directions differ. If the real crystal orders only below 300 K, or not at all, then at 300 K its current isn't polarised, and any disordered moments may scatter more than the phonons do.", "It's in PBEsol since we don't run r²SCAN's linear response on magnets.", "The remaining notes are on the crystal's structure and ground state.", "A real form can lie above another if it is made at high pressure or temperature. DFT can also misrank two forms, as r²SCAN puts rutile above anatase, and hcp Co above bcc.", "r²SCAN leaves the 4f electron of trivalent Ce at the Fermi level, which can make an insulator a metal. A partly filled 4f shell has several states in r²SCAN, and a calculation can end in one that is up to 0.1 eV per atom above the lowest.", "r²SCAN can give a metal moments that are too large, or that the real one lacks, and can choose the wrong order."], "caution": "Some of these results are doubtful; see the notes after them.", "values": {"resistivity_300K_microohm_cm": null}, "structure": {"origin_choice": 2, "cell": {"a": 4.212, "c": 6.9}, "sites": [["Ce", "2c", 0.25, 0.25, 0.3201], ["Ru", "2a", 0.75, 0.25, 0], ["Si", "2c", 0.25, 0.25, 0.8262]], "relaxed_in": "r²SCAN", "starting_structure": "a measured one from the Crystallography Open Database"}, "ground_state": {"method": "r²SCAN", "program": "dft", "energy_above_hull_meV_per_atom": 9, "magnetic_order": "ferromagnetic", "kind_of_order_is_decided_in_this_method": false}, "notes_on_the_results": {"notes": ["No value is given. PBEsol loses or turns 66% of its moments, so the response would be of another state than the ground state's. Either state may be the real one.", "Its moments change by 62% with the smearing and k-points of the linear response, so they are too fragile for it. The run's numbers follow all the same. They may be far off.", "The DFT code relaxed the crystal again in PBEsol, starting from the ground state's magnetic order, where its volume is 5.9% smaller and its cell's proportions change by 2%. The moments within its atoms' spheres are 65% below the ground state's, and its net moment is 0.34 μB per formula unit, against the ground state's 1.26. Linear response gave its harmonic phonons and their coupling to each spin's electrons, on a mesh that stands for a supercell 12 Å wide.", "With the spins held as they came out, the Boltzmann equation gives a perfect crystal 60.3 μΩ cm from phonons at 300 K, as the inverse of its mean conductivity. It is 78.9 in the plane of a and b, and 41.0 along c. The mean free path, weighted by the current, is 4.77 nm.", "Carriers, in PBEsol: those of the majority spin have a plasma energy of 1.32 eV and 1.78 states per eV per atom, with λ = 0.28 and λ_tr = 0.28. Those of the minority have a plasma energy of 1.82 eV and 0.41 states per eV per atom, with λ = 0.30 and λ_tr = 0.29. λ_tr counts each collision by how much it turns the current.", "By Ziman's formula, each spin's conductivity goes as its plasma energy squared over λ_tr. If only phonons scatter, and no collision flips a spin, the current's spin polarisation is then −30% in the mean over directions, and runs from −40% to −21% with the direction.", "By Drude's formula, the resistivity is scaled from the plasma energies on the Fermi surface's mesh to the converged ones. On half as many points along each axis of that mesh, it differs by up to 4%. For a spin that carries much of the current, the density of states on the mesh for the Fermi surface is 4% below the converged one, so λ is probably about as much too low. The phonons' own mesh wasn't refined. At q = (0.5, 0, 0), q = (0.5, 0, 0.5), q = (0.5, 0.5, 0) and q = (0.5, 0.5, 0.5) in the reciprocal axes of the cell that is given, where a distortion would double the primitive cell, the phonons are merely interpolated, so an instability there could be missed.", "The remaining notes are on the crystal's structure and ground state.", "The crystal lies 9 meV per atom above another structure of this formula, one built by analogy with a form of TbRuSi, in space group Pnma.", "The magnetic order is undecided, since the lowest states are too close to rank with confidence."], "on_the_method": {"known_error": "It leaves out magnons and disorder of the spins, and in our tests it gave 0.24 to 0.79 times the measured resistivities of seven magnets that are ordered at 300 K, and Fe's current a polarisation of 21%, against 77% measured in a film (arXiv:2412.20531), but no crystal in those tests has f electrons among its bands. Those runs had passed the checks that this one failed."}}, "run_times": {"this_property": ["PBEsol single point, 2 runs (6 atoms, spin-polarised): 10 s (72 k-points) and 12 s (720 k-points) on 4 vCPUs (AMD EPYC).", "PBEsol relaxation (6 atoms, 294 k-points, spin-polarised, 6 steps): 17 s on 4 vCPUs (AMD EPYC).", "PBEsol DFPT electron–phonon coupling with its ground state and Boltzmann resistivity (6 atoms, 486 k-points, 18-point q-mesh, 9,216-point fine k- and q-mesh, spin-polarised): 14 min on 60 vCPUs (Intel Xeon).", "Together these used 14 vCPU-hours."]}}